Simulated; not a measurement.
{"formula": "CsYGeS3", "space_group": "P2_1/m", "property": "effective masses", "method": {"name": "r²SCAN+rVV10 without spin–orbit coupling or phonons, as the bare bands' conductivity masses, averaged over each edge's carriers at 300 K", "program": "The DFT code and BoltzTraP2 26.3.1", "known_error": "In our tests against HSE06 with spin–orbit coupling, r²SCAN's mean masses were 8% off for the electrons of 12 semiconductors and 13% off for the holes of nine, which were mostly too light."}, "notes": ["A carrier's mass is the harmonic mean over directions.", "The distance to the next band is the least at one k-point, among the states within 0.1 eV of the edge.", "Coordinates of k are in the reciprocal axes of the conventional cell.", "The remaining notes are on the crystal's structure and ground state.", "The gap in r²SCAN+rVV10 is typically 20 to 30% too narrow, by our tests."], "values": {"electron_mass_mₑ": 0.53, "electron_masses_by_direction_mₑ": {"along b": 0.18, "at 17° from [10−1]": 7.5, "at 2° from [101]": 21}, "electron_density_of_states_mass_mₑ": 1.8, "effective_density_of_conduction_states_at_300_K_per_cm3": 6.1e+19, "conduction_bottom_at": "Γ", "distance_to_the_next_conduction_band_eV": 0.84, "hole_mass_mₑ": 0.97, "hole_masses_by_direction_mₑ": {"along b": 0.4, "along [101]": 1.7, "at 14° from [10−1]": 47}, "hole_density_of_states_mass_mₑ": 3.0, "effective_density_of_valence_states_at_300_K_per_cm3": 1.3e+20, "valence_top_at": "near k = (0.04, 0.11, −0.05)", "distance_to_the_next_valence_band_eV": 0.71}, "structure": {"cell": {"a": 8.756, "b": 3.903, "c": 11.081, "beta": 112.06}, "sites": [["Cs", "2e", 0.2349, 0.25, 0.2779], ["Y", "2e", 0.6338, 0.25, 0.1545], ["Ge", "2e", 0.1309, 0.25, 0.5613], ["S", "2e", 0.1248, 0.25, 0.7674], ["S", "2e", 0.5963, 0.25, 0.9016], ["S", "2e", 0.6786, 0.25, 0.4153]], "relaxed_in": "r²SCAN+rVV10", "starting_structure": "a calculated one from the Open Quantum Materials Database"}, "ground_state": {"method": "r²SCAN+rVV10", "program": "dft", "energy_above_hull_meV_per_atom": 48, "magnetic_order": "none"}, "run_times": {"this_property": ["r²SCAN+rVV10 single point with band energies, 6 runs (12 atoms, 30 k-points): from 7 s (bands at 250 k-points) to 25 s (bands at 320 k-points) on 16 vCPUs, summing to 90 s.", "r²SCAN+rVV10 single point with band energies (12 atoms, 30 k-points, bands at 1 k-point): 9 s on 4 vCPUs (Intel Xeon).", "BoltzTraP2, band interpolation and Boltzmann transport (12 atoms, 2 bands, 682 irreducible k-points): 18 s on 4 vCPUs (AMD EPYC).", "Together these used 26 vCPU-minutes."]}}